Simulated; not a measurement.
{"formula": "Cr2Pd4Pt3", "space_group": "C2/m", "property": "electric field gradients and quadrupole couplings", "method": {"name": "r²SCAN", "program": "our DFT code", "known_error": "These runs use our DFT code's usual PAW data, as the ground state did."}, "notes": ["The gradients are for atoms at rest. Vzz is the tensor's principal value of largest size. A coupling is the size of eQVzz/h, for the isotope's tabulated quadrupole moment Q (Stone, IAEA, INDC(NDS)-0833, 2021). A site's number counts its element's sites in the structure's order.", "Spin–orbit coupling is left out, which can move the gradients at and beside Pt. In our tests it moved some heavy elements' by next to nothing, and Bi's in Bi₂Se₃ by over half.", "The gradients are those of the magnetic state, whose order, uneven filling of the orbitals or slight distortion can give a site a gradient or an asymmetry that the structure's symmetry forbids. Where it makes a site's atoms differ, the largest is given. An NQR line leaves out the hyperfine field of that order, which would split it.", "The remaining notes are on the crystal's structure and ground state.", "r²SCAN can give a metal moments that are too large, or that the real one lacks, and can choose the wrong order."], "caution": "Some of these results are doubtful; see the notes after them.", "structure": {"cell": {"a": 8.753, "b": 3.903, "c": 8.236, "beta": 108.85}, "sites": [["Cr", "4i", 0.3339, 0, 0.7763], ["Pd", "4i", 0.0036, 0, 0.669], ["Pd", "4i", 0.3329, 0, 0.1082], ["Pt", "2a", 0, 0, 0], ["Pt", "4i", 0.3308, 0, 0.4445]], "relaxed_in": "r²SCAN", "starting_structure": "a calculated one from the Alexandria database"}, "values": {"sites": {"Cr": {"Vzz_1e21_V_per_m2": 0.45, "asymmetry": 0.81, "isotope": "53Cr", "quadrupole_coupling_size_MHz": 1.63, "highest_NQR_line_MHz": 0.899}, "Pd1": {"Vzz_1e21_V_per_m2": 2.91, "asymmetry": 0.78, "isotope": "105Pd", "quadrupole_coupling_size_MHz": 46.4, "highest_NQR_line_MHz": 12.7}, "Pd2": {"Vzz_1e21_V_per_m2": 3.33, "asymmetry": 0.23, "isotope": "105Pd", "quadrupole_coupling_size_MHz": 53.1, "highest_NQR_line_MHz": 15.8}, "Pt1": {"Vzz_1e21_V_per_m2": -11.2, "asymmetry": 0.09, "Vzz_axis": "at 40° to its shortest bond (to Pd)"}, "Pt2": {"Vzz_1e21_V_per_m2": 3.72, "asymmetry": 0.79, "Vzz_axis": "at 36° to its shortest bond (to Cr)"}}}, "ground_state": {"method": "r²SCAN", "program": "our DFT code", "energy_above_hull_meV_per_atom": null, "magnetic_order": "antiferromagnetic"}, "notes_on_the_results": {"notes": ["By Löwdin's projections in our DFT code, Pt1's d orbitals hold 9.04 electrons, and dxy + dx²−y² − (dxz + dyz)/2 − dz² is 0.00, with z along the axis of Vzz; Pt2's d orbitals hold 9.00 electrons, and dxy + dx²−y² − (dxz + dyz)/2 − dz² is −0.03, with z along the axis of Vzz. These counts move charge from anions to cations, so they compare only between sites with like neighbours, and to about 0.03 electron. A positive imbalance makes Vzz more positive, but uneven p orbitals, which aren't counted, often outweigh it.", "The gradient at Pd1, Pd2, Pt1 and Pt2 is what is left of large parts that cancel. In our repeats of gradients over 0.3 × 10²¹ V/m² that passed our other checks, our DFT code's and VASP's sizes differed by over a quarter at 3 of 36 sites of Pd.", "At Cr, Pd1 and Pd2, a coarser mesh of k-points may change the gradient by up to a quarter, or by 0.04 × 10²¹ V/m² where it is small.", "We haven't compared a gradient at Pt1 and Pt2 with measurement, so the known error doesn't cover it.", "Where the asymmetry is near 1, Vzz's sign and axis say little.", "The remaining notes are on the crystal's structure and ground state.", "We don't give the energy above the hull, which is in doubt."]}, "run_times": {"this_property": ["Our DFT code, r²SCAN single point with electric field gradients (18 atoms, 704 k-points, spin-polarised): 1.8 min on 16 vCPUs (Intel Xeon).", "Our DFT code, r²SCAN single point with electric field gradients on a coarser k-mesh as a check (18 atoms, 336 k-points, spin-polarised): 3.3 min on 16 vCPUs (Intel Xeon).", "Our DFT code, r²SCAN single point (18 atoms, 336 k-points, spin-polarised): 69 s on 16 vCPUs (AMD EPYC).", "Together these used 1.7 vCPU-hours."]}}